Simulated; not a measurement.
{"formula": "AuInSe2", "space_group": "P4_2/m", "property": "lattice thermal conductivity", "of": {"temperature_K": 600}, "method": {"name": "the phonons' Boltzmann equation with three-phonon, four-phonon and isotope scattering, and wave-like tunnelling between branches, on forces from r²SCAN+rVV10", "program": "The DFT code, phono3py 4.13 and FourPhonon 1.3, with our own scripts for the force constants", "known_error": "In our tests near 300 K, some in PBEsol, crystals that were too anharmonic for this method or had imaginary modes came out at 0.3 to 4 times the measured value."}, "notes": ["The crystal is taken as perfectly ordered, and any mixing of its elements on one kind of site, as in a solid solution, would usually lower the conductivity, and greatly if their masses differ widely.", "Wavevectors q are in the reciprocal axes of the conventional cell.", "The values leave out spin–orbit coupling.", "The remaining notes are on the crystal's structure and ground state.", "The gap in r²SCAN+rVV10 is typically 20 to 30% too narrow, by our tests."], "caution": "Some of these results are doubtful; see the notes after them.", "values": {"conductivity_W_per_m_K": null}, "structure": {"cell": {"a": 5.904, "c": 6.926}, "sites": [["Au", "2c", 0, 0.5, 0], ["In", "2e", 0, 0, 0.25], ["Se", "4j", 0.2753, 0.1963, 0]], "relaxed_in": "r²SCAN+rVV10", "starting_structure": "a calculated one from the Open Quantum Materials Database"}, "ground_state": {"method": "r²SCAN+rVV10", "program": "dft", "energy_above_hull_meV_per_atom": 64, "magnetic_order": "none"}, "notes_on_the_results": {"notes": ["The conductivity isn't settled, since in displacements as large as thermal motion's at 600 K the cubic forces are 31.2% of the harmonic ones, and we trust force constants of the lattice at rest only up to 30%. The fitted force constants give no imaginary phonon.", "Its phonons' widths are on average 9.1% of their frequencies, where we trust this perturbation theory only up to 8%. Without four-phonon scattering, whose calculated rates are unsure once they are so high, the mean width would be 5.5%. The solution itself came to 0.56 W/(m K), as a mean over directions. That and the figures below may be far off, and count as no values. In our tests, crystals that were too anharmonic mostly came out at 0.4 to 0.9 times their measured conductivities, but CuI at 4 times. The force constants were fitted to the forces in 140 randomly displaced supercells, with Born charges found by perturbation theory with r²SCAN.", "By direction, the solution came to 0.38 W/(m K) in the plane of a and b, and 0.92 along c.", "The heat capacity is 1.36 MJ/(m³ K). In displacements as large as classical thermal motion's, the cubic forces are 31% of the harmonic ones. The strongest bonds set that figure, which says little of a loosely held atom. Over all the modes, most of which carry little heat, the phonons' widths are on average 9.1% of their frequencies, and would be 5.5% without four-phonon scattering. Four-phonon collisions make 27% of the scattering of those that carry the heat.", "Half of the heat is carried by phonons below 25 cm⁻¹, and nine tenths below 108, in a spectrum that reaches 250 and whose widest gap runs from 118 to 142. Half is carried by free paths of over 3.9 nm, in modes that hold 3.0% of the heat capacity. Half is carried by phonons that are faster than 1.4 km/s, and half by those that live longer than 3.2 ps. These medians follow whichever modes still carry the heat, so more scattering can raise them. Those figures are of the mean over directions. In the worst one, half of the heat is carried by modes that hold 1.4% of the heat capacity, and the carriers' velocities have a median component that way of 0.78 km/s, and their lifetimes a median of 3.4 ps. In the best, those are 1.5%, 1.7 km/s and 3.2 ps.", "By frequency, in steps of 20 cm⁻¹ from zero, the shares of the heat are 41, 24, 8, 5, 7 and 11%, with 4% above 120. By branch, counted from the lowest at each wavevector, the first 6 carry 18, 19, 20, 4, 4 and 3%, and the other 18 together 32%.", "These are the 8 modes with the largest shares of the heat on this mesh of 1,331 wavevectors, each with its number of equivalent wavevectors, its frequency, speed and lifetime, and their joint share: branch 3 at q = (1/11, 0, 1/11), ×8, 13 cm⁻¹, 2.5 km/s, 20 ps, 4.8%; branch 3 at q = (0, 0, 1/11), ×2, 12 cm⁻¹, 2.8 km/s, 35 ps, 2.5%; branch 2 at q = (1/11, 1/11, 1/11), ×8, 12 cm⁻¹, 1.8 km/s, 15 ps, 1.7%; branch 2 at q = (2/11, 1/11, 1/11), ×8, 14 cm⁻¹, 2.0 km/s, 13 ps, 1.5%; branch 3 at q = (1/11, 0, 2/11), ×8, 24 cm⁻¹, 2.5 km/s, 8.2 ps, 1.5%; branch 3 at q = (1/11, 1/11, 2/11), ×8, 25 cm⁻¹, 2.4 km/s, 7.5 ps, 1.2%; branch 2 at q = (1/11, 0, 1/11), ×8, 9 cm⁻¹, 1.4 km/s, 14 ps, 1.1%; branch 2 at q = (1/11, 2/11, 1/11), ×8, 14 cm⁻¹, 2.0 km/s, 9.1 ps, 1.0%. The modes nearest Γ also stand for the longer waves that the mesh misses, so their shares, and those of the lowest frequencies, depend on the mesh. The four-phonon rates are sampled at random, so the lifetime and share of a mode that is scattered mostly that way can be far off.", "It would be 33% higher without four-phonon scattering, the same with one isotope of each element, and 1% higher by relaxation times. Tunnelling between modes gives 25% of it, or 0.14 W/(m K), which is left out of the shares of the heat above. Our own correction for the longest sound waves, which phono3py's mesh samples poorly, gives 5% of the conductivity. In grains of 100 nm, whose walls scatter every phonon, it is 0.52 W/(m K), or 93% as much. That includes 0.14 W/(m K) of tunnelling, which was calculated again with the walls' scattering added to the modes' widths. Of the heat in those grains, tunnelling aside, half is carried below 27 cm⁻¹ and nine tenths below 109, and the lowest three branches carry 53%. With tunnelling, the conductivity within such a grain is 0.36 W/(m K) along a, 0.36 along b and 0.83 along c. Tunnelling isn't calculated again for the mean values without four-phonon scattering and with one isotope of each element, but is held at 0.14 W/(m K).", "By the fitted force constants, the lowest optical mode at Γ is 36 cm⁻¹, moving the atoms mostly perpendicular to c, with 63% of its kinetic energy on Au and 30% on Se; and the lowest mode of the waves that double the cell, at M, is 13 cm⁻¹, moving the atoms mostly perpendicular to c, with 57% of its kinetic energy on Au and 43% on Se. Under 40 cm⁻¹ the fit can be off by tens of cm⁻¹, and can hide a weak instability. A mode can be low because its atoms are heavy, so these shares needn't show which atom is held most loosely.", "At 600 K its phonons are strongly damped. Heat then also shifts their frequencies, which is left out, and can change the value by a third or more.", "A separate calculation of its harmonic spectrum, by frozen waves, found no imaginary mode at its own wavevectors.", "The remaining notes are on the crystal's structure and ground state.", "Another structure of this formula, one from OQMD in space group I-42m, lies 49 meV per atom below the crystal."]}, "run_times": {"this_property": ["Drawing of randomly displaced supercells: 1 s on 4 vCPUs (AMD EPYC).", "r²SCAN+rVV10 single point, 128 runs: from 8 s (24 atoms, 12 k-points) to 29 s (40 atoms, 2×2×2 k-mesh) on 16 vCPUs, summing to 29 min.", "r²SCAN+rVV10 single point, 16 runs (24 atoms): from 18 s (2×2×2 k-mesh) to 44 s (9 k-points) on 4 vCPUs, summing to 7.9 min.", "r²SCAN DFPT permittivity and Born charges with their ground state (8 atoms, 64 k-points, further k-points of its own for the field's response): 13 s on 16 vCPUs (AMD EPYC).", "phono3py and FourPhonon, phonon Boltzmann transport with three-phonon scattering and randomly sampled four-phonon processes, after a fit of force constants to given forces (8 atoms, 1,331 three-phonon q-points): 3.8 min on 16 vCPUs (AMD EPYC).", "Together these used 9.3 vCPU-hours."]}}